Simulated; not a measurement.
{"formula": "La2Zr2O7", "space_group": "Fd-3m", "property": "the elastic constants, and the bulk, shear and Young's moduli", "method": {"name": "small strains, starting from the crystal as relaxed in r²SCAN", "program": "VASP 6.6.1", "run_in": "r²SCAN", "as_run": ["VASP strained the relaxed crystal, in r²SCAN."], "in_general": "The cell is strained slightly along each independent direction, its atoms are relaxed, and the elastic constants are read from the stresses, in the ground state's own method and magnetic order. The moduli are Hill's means for a dense polycrystal at 0 K. They say how a perfect crystal gives at first, and nothing of when it yields or breaks. Our DFT code, VASP or ABINIT gives the forces and stresses, and our own scripts fit the constants to them. Outside our DFT code they also relax the atoms, and they correct VASP's stress for its cutoff."}, "notes": ["VASP strained the relaxed crystal, in r²SCAN."], "structure": {"origin_choice": 2, "cell": {"a": 10.813}, "sites": [["La", "16c", 0, 0, 0], ["Zr", "16d", 0.5, 0.5, 0.5], ["O", "8a", 0.125, 0.125, 0.125], ["O", "48f", 0.4183, 0.125, 0.125]], "relaxed_in": "r²SCAN", "starting_structure": "a measured one from the Crystallography Open Database"}, "values": {"bulk_modulus_in_GPa": 169, "shear_modulus_in_GPa": 89, "Young's_modulus_in_GPa": 228}, "notes_on_the_results": {"notes": ["Elastic constants in GPa (atoms relaxed under strains of about 1%): C₁₁ = 281, C₁₂ = 113, C₄₄ = 93.1.", "A polycrystal, by Hill's mean: bulk modulus 169 GPa, shear modulus 89.4 GPa, Young's modulus 228 GPa, Poisson's ratio 0.28."]}, "run_times": {"this_calculation": ["The learned potential PET-OMat, finite-difference Hessian to precondition DFT's relaxation, 2 runs (22 atoms): 11 to 12 s each on 4 vCPUs (AMD EPYC).", "VASP, r²SCAN relaxation in a fixed cell for the elastic constants, 2 runs (22 atoms, 4×4×4 k-mesh, 3 steps): 26 to 33 min each on 16 vCPUs (AMD EPYC).", "Together these used 16 vCPU-hours."]}}